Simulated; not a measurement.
{"formula": "CuZnRhF6", "space_group": "P4_2nm", "property": "lattice thermal conductivity", "of": {"temperature_K": 300}, "method": {"name": "the phonons' Boltzmann equation with three-phonon, four-phonon and isotope scattering, and wave-like tunnelling between branches, on forces from r²SCAN", "program": "The DFT code, phono3py 4.13 and FourPhonon 1.3, with our own scripts for the force constants", "known_error": "In our test of r²SCAN near 300 K on 7 crystals with such strongly damped phonons, it was typically a factor of 1.4 from the measured value, and mostly too low."}, "notes": ["The crystal is taken as perfectly ordered, and any mixing of its elements on one kind of site, as in a solid solution, would usually lower the conductivity, and greatly if their masses differ widely.", "The conductivity is a mean over directions, for the perfect lattice as it is at 0 K, whether or not that survives to this temperature.", "The force constants were fitted to the forces in 78 randomly displaced supercells, with Born charges found by perturbation theory with r²SCAN.", "The strongest bonds set the cubic forces' share, which says little of a loosely held atom.", "The carriers' medians are weighted by the heat that each mode carries, and that of the free path needn't be the product of the other two. These medians follow whichever modes still carry the heat, so more scattering can raise them.", "Branches are counted from the lowest at each wavevector.", "The phonons' mesh has 405 wavevectors, and a listed mode's share of the heat is that of all its equivalent wavevectors together. The modes nearest Γ also stand for the longer waves that the mesh misses, so their shares, and those of the lowest frequencies, depend on the mesh.", "Tunnelling between branches is in the conductivity, and is left out of the shares of the heat and of the medians.", "An element's sites are numbered in the order in which the structure lists them.", "Wavevectors q are in the reciprocal axes of the conventional cell.", "The remaining notes are on the crystal's structure and ground state.", "r²SCAN puts Cu's and Ag's filled d levels too high, so such a compound's gap is typically 1 to 2 eV too narrow, and can close."], "caution": "Some of these results are doubtful; see the notes after them.", "values": {"conductivity_W_per_m_K": 3.0, "conductivity_by_axis_W_per_m_K": {"a": 3.0, "b": 3.0, "c": 3.2}, "isotopically_pure_conductivity_W_per_m_K": 3.1, "conductivity_in_100_nm_grains_W_per_m_K": 2.5, "conductivity_by_axis_within_one_100_nm_grain_W_per_m_K": {"a": 2.5, "b": 2.5, "c": 2.6}, "frequency_below_which_heat_is_carried_in_100_nm_grains_cm-1": {"50%": 61, "90%": 161}, "percent_of_heat_by_the_lowest_three_branches_in_100_nm_grains": 61, "lattice_thermal_diffusivity_mm2_per_s": 1.0, "isochoric_heat_capacity_MJ_per_m3_K": 3.0, "heat_carriers": {"median_free_path_nm": 14, "median_speed_km_per_s": 2.2, "median_lifetime_ps": 5.0, "percent_of_heat_capacity_that_carries_half_the_heat": 1.2}, "frequency_below_which_heat_is_carried_cm-1": {"50%": 54, "90%": 146}, "percent_of_heat_by_frequency_cm-1": {"0 to 20": 7, "20 to 40": 28, "40 to 60": 22, "60 to 80": 16, "80 to 100": 9, "100 to 120": 5, "120 to 140": 2, "140 to 160": 3, "160 to 180": 2, "180 to 200": 1, "over 200": 4}, "percent_of_heat_by_branch": {"1": 28, "2": 20, "3": 19, "4": 4, "5": 3, "6": 5, "7 to 54": 21}, "modes_that_carry_the_most_heat": [{"branch": 3, "at": "q = (1/9, 0, 1/5)", "equivalent_wavevectors": 8, "frequency_cm-1": 54, "speed_km_per_s": 5.1, "lifetime_ps": 6.8, "percent_of_heat": 4.2}, {"branch": 1, "at": "q = (1/9, 0, 1/5)", "equivalent_wavevectors": 8, "frequency_cm-1": 23, "speed_km_per_s": 2.2, "lifetime_ps": 30, "percent_of_heat": 3.5}, {"branch": 3, "at": "q = (1/9, 0, 0)", "equivalent_wavevectors": 4, "frequency_cm-1": 36, "speed_km_per_s": 4.5, "lifetime_ps": 11, "percent_of_heat": 3.5}, {"branch": 1, "at": "q = (1/9, 0, 0)", "equivalent_wavevectors": 4, "frequency_cm-1": 17, "speed_km_per_s": 2.2, "lifetime_ps": 47, "percent_of_heat": 3.3}, {"branch": 3, "at": "q = (0, 0, 1/5)", "equivalent_wavevectors": 2, "frequency_cm-1": 41, "speed_km_per_s": 5.8, "lifetime_ps": 15, "percent_of_heat": 3.2}, {"branch": 2, "at": "q = (1/9, 0, 1/5)", "equivalent_wavevectors": 8, "frequency_cm-1": 30, "speed_km_per_s": 3.1, "lifetime_ps": 11, "percent_of_heat": 2.4}, {"branch": 2, "at": "q = (1/9, 0, 0)", "equivalent_wavevectors": 4, "frequency_cm-1": 27, "speed_km_per_s": 3.4, "lifetime_ps": 13, "percent_of_heat": 2.1}, {"branch": 1, "at": "q = (2/9, 1/9, 1/5)", "equivalent_wavevectors": 16, "frequency_cm-1": 37, "speed_km_per_s": 2.4, "lifetime_ps": 10, "percent_of_heat": 2.1}], "heat_capacity_weighted_anharmonic_linewidth_percent_of_frequency": 4.5, "cubic_forces_at_classical_thermal_displacements_percent_of_harmonic": 22, "four_phonon_percent_of_heat_carrying_phonons_scattering": 11, "tunnelling_percent_of_conductivity": 19}, "structure": {"cell": {"a": 4.752, "c": 9.571}, "sites": [["Cu", "2a", 0, 0, 0], ["Zn", "2a", 0, 0, 0.3305], ["Rh", "2a", 0, 0, 0.665], ["F", "4c", 0.1915, 0.1915, 0.5018], ["F", "4c", 0.1997, 0.1997, 0.825], ["F", "4c", 0.1996, 0.1996, 0.1688]], "relaxed_in": "r²SCAN", "starting_structure": "a calculated one from the Alexandria database"}, "ground_state": {"method": "r²SCAN", "program": "dft", "energy_above_hull_meV_per_atom": 97, "magnetic_order": "none"}, "notes_on_the_results": {"notes": ["The conductivity would be 10% higher without four-phonon scattering, and unchanged in the relaxation-time approximation.", "Our own correction for the longest sound waves, which phono3py's mesh samples poorly, gives 11% of the conductivity.", "The grains' walls are taken to scatter every phonon. The conductivity in grains includes 0.57 W/(m K) of tunnelling, which was calculated again with the walls' scattering added to the modes' widths. The values by axis within one grain include tunnelling.", "Tunnelling isn't calculated again for the mean values without four-phonon scattering and with one isotope of each element, but is held at 0.57 W/(m K).", "By the fitted force constants, the lowest optical mode at Γ is 53 cm⁻¹, moving the atoms mostly perpendicular to c, with 100% of its kinetic energy on F (37% on F3 and 35% on F2); and the lowest mode of the waves that double the cell, at Z, is 36 cm⁻¹, moving the atoms mostly perpendicular to c, with 31% of its kinetic energy on F (11% on F3 and 11% on F2), 27% on Rh, 26% on Cu and 16% on Zn. Under 40 cm⁻¹ the fit can be off by tens of cm⁻¹, and can hide a weak instability. A mode can be low because its atoms are heavy, so these shares needn't show which atom is held most loosely.", "At 300 K its phonons are strongly damped. Heat then also shifts their frequencies, which is left out, and can change the value by a third or more.", "A separate calculation of its harmonic spectrum, by frozen waves, found no imaginary mode at its own wavevectors."]}, "run_times": {"this_property": ["Drawing of randomly displaced supercells: 2 s on 4 vCPUs (AMD EPYC).", "r²SCAN single point, 82 runs: from 24 s (54 atoms, 36 k-points) to 2.0 min (90 atoms, 4×4×4 k-mesh) on 16 vCPUs, summing to 70 min.", "r²SCAN DFPT permittivity and Born charges with their ground state (18 atoms, 192 k-points, further k-points of its own for the field's response): 35 s on 16 vCPUs (AMD EPYC).", "phono3py and FourPhonon, phonon Boltzmann transport with three-phonon scattering and randomly sampled four-phonon processes, after a fit of force constants to given forces (18 atoms, 405 three-phonon q-points): 3.1 min on 16 vCPUs (AMD EPYC).", "Together these used 20 vCPU-hours."]}}